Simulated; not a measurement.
{"formula": "V4Mn5Ga", "space_group": "P4/mmm", "property": "plasma frequency and Fermi velocity", "method": {"name": "r²SCAN", "program": "The DFT code and BoltzTraP2 26.3.1", "known_error": "In our tests on 28 metals, its plasma frequencies missed the measured ones by 13% in the median and were mostly too high, most of all in the magnets Fe and FeSn, at 1.7 and 2.6 times the measured."}, "notes": ["BoltzTraP2 interpolated the bands from 3472 irreducible k-points. The sums over the Fermi surface are at 300 K, without spin–orbit coupling. The plasma frequency is Drude's, unscreened. All electrons are taken to have one mean free path λ, which isn't calculated. Correlations that make electrons heavier are left out.", "These are the figures of the magnetic order that is given, and can change much with that order.", "The remaining notes are on the crystal's structure and ground state.", "r²SCAN can give a metal moments that are too large, or that the real one lacks, and can choose the wrong order.", "r²SCAN's large moments on V or Mn made several metals' volumes over 5% too large in our tests."], "caution": "Some of these results are doubtful; see the notes after them.", "values": {"plasma_frequency_eV": 2.96, "rms_fermi_velocity_1e5_m_per_s": 3.71, "resistivity_times_mean_free_path_1e-16_ohm_m2": 24.6, "lowest_plasma_frequency_eV": 0.16, "highest_plasma_frequency_eV": 3.62, "resistivity_times_mean_free_path_along_best_axis_1e-16_ohm_m2": 16.4, "resistivity_times_mean_free_path_along_worst_axis_1e-16_ohm_m2": null}, "structure": {"cell": {"a": 3.069, "c": 14.541}, "sites": [["V", "2g", 0, 0, 0.1022], ["V", "2g", 0, 0, 0.3065], ["Mn", "1c", 0.5, 0.5, 0], ["Mn", "2h", 0.5, 0.5, 0.2012], ["Mn", "2h", 0.5, 0.5, 0.3987], ["Ga", "1b", 0, 0, 0.5]], "relaxed_in": "r²SCAN", "starting_structure": "a calculated one from the Alexandria database"}, "ground_state": {"method": "r²SCAN", "program": "dft", "energy_above_hull_meV_per_atom": 16, "magnetic_order": "antiferromagnetic", "kind_of_order_is_decided_in_this_method": false}, "notes_on_the_results": {"notes": ["The plasma frequency is 3.62 eV in the ab plane and 0.16 along c, with a root mean square of 2.96. On their own k-mesh, these sums have 0.33 states per eV and atom at the Fermi level.", "The resistivity times λ is 16.4 × 10⁻¹⁶ Ω m² in the ab plane and 3800 along c, with a harmonic mean of 24.6. A product of over 999 isn't given as a value, since it is only rough, and the k-mesh's noise can make it far too low.", "A plasma frequency under 0.2 eV may be mostly the k-mesh's noise.", "The remaining notes are on the crystal's structure and ground state.", "The magnetic order is undecided, since the lowest states are too close to rank with confidence."]}, "run_times": {"this_property": ["r²SCAN single point with band energies, 24 runs (20 atoms, 338 k-points, spin-polarised): from 31 s (bands at 45 k-points) to 2.0 min (bands at 320 k-points) on 16 vCPUs (AMD EPYC), summing to 38 min.", "BoltzTraP2, band interpolation and Boltzmann transport, 5 runs (20 atoms, 32 bands): from 6 s (45 irreducible k-points) to 31 s (1,380 irreducible k-points) on 4 vCPUs (AMD EPYC), summing to 68 s.", "BoltzTraP2, band interpolation and Boltzmann transport (20 atoms, 32 bands, 3,472 irreducible k-points): 75 s on 32 vCPUs (AMD EPYC).", "Together these used 11 vCPU-hours."]}}